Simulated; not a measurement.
{"step": "AlCpI2* → AlI2* + (Cp)*", "abbreviations": {"Cp": "cyclopentadienyl, C5H5"}, "face": "θ-CuAl₂(001)", "about": "Part of a network of reactions for the thermal atomic layer deposition of CuAl2 on itself. The slab was cut from the crystal at rev-vdW-DF2's lattice (a = 6.044, c = 4.870 Å), and is 7.1 Å thick, with its lowest 55% of atoms held and Al outermost. In rev-vdW-DF2 it had the lowest surface energy of 29 endings of 9 low-index faces that aren't polar, each in its smallest cell, at chemical potentials midway between those of the film's equilibria with its two neighbouring solids. In rev-vdW-DF2's tests of this slab with Cl, CO and an adatom, a finer k-mesh than the energies' moved an energy of adsorption by up to 0.07 eV (5.8%), a wider cell (where the site was the same) by 0.02 eV (1.8%), and more held layers by 0.10 eV (8.0%), where the percentages are of those energies' mean size. The film is taken to be this form of the crystal, though it may grow in another, or be amorphous.", "method": "Plane-wave PAW DFT in our DFT code. rev-vdW-DF2 made the structures and vibrations, from starts that learned potentials proposed, and r²SCAN+rVV10, optB88-vdW and RPBE are single points on those structures. optB88-vdW is close kin to rev-vdW-DF2, so their agreement shows little, and RPBE has no dispersion, so it binds large fragments too weakly. A star marks what is adsorbed. Each fragment is alone in its cell on a clean face, where a film that grows is crowded and rough. Energies are electronic, with no zero-point energy unless they say so. The slab is Al64Cu24, with its lowest 48 atoms held, in a cell of 1.46 nm² by 25 Å, with a dipole correction. Its k-mesh is 3×3 for structures and 3×3 for energies, which are extrapolated from a Gaussian smearing of 0.2 eV. Each energy had a search for lower electronic states. rev-vdW-DF2's also tested for a magnet, and the other methods have spin only where it found one. Wavenumbers are with the slab held still, so by the reduced mass the stretch of a bond to one of its atoms is too low, by up to about half where that atom is much the lighter. Reactants and products are each at their lowest found, and apart, from runs that aren't among those timed here. Free molecules and solids were relaxed in rev-vdW-DF2 too, in cells and meshes of their own, and each method has one cutoff for them and the slab. Atoms count as bonded within 1.22 times the sum of their covalent radii plus 0.1 Å, and hollows of different stacking aren't told apart.", "search": "The learned potential PET-MAD began 32 scans, and refined the lowest, which it also tried at 24 other places. Another learned potential climbed from 32 copies of the lowest tops. DFT tried 3 of the lowest paths, and a lower one may exist. Moves between sites and conformers are taken to be faster than the step. One calculator jumped between all these structures, which is the likely cause of any warning on its trajectory's energy.", "known_errors": ["Against 15 barriers of small molecules on Ru, Rh, Ir and NiAl, derived from measurements (three are those of functionals that match molecular beams, one of them RPBE), the mean absolute error was 0.41 eV (46% of the mean size) in rev-vdW-DF2, 0.50 (55%) in r²SCAN+rVV10, 0.35 (39%) in optB88-vdW and 0.16 (18%) in RPBE. On average rev-vdW-DF2 put the 7 from the gas 0.56 eV (77%) too low, the 5 splittings on the surface 0.29 eV (31%) too low and the 3 recombinations 0.28 eV (22%) too high. In rev-vdW-DF2, 29 differences between them of over 0.2 eV (0.87 on average) were 58% off, and 86% had the right sign. So rev-vdW-DF2 missed our pass mark (0.2 eV and 25%, with differences under 50% off and 85% right in sign). RPBE met it. Trends between faces are barely tested. No measured case had a halogen, a precursor or a large ligand, or was on Mo or a silicide.", "In all 26 whole reactions that were checked against tabulated enthalpies (of metal halides, carbonyls and RuO₄), all four methods put the way from the gaseous precursor to the film too far uphill, by a mean 1.6 to 1.9 eV a molecule (47% to 57% of the mean size). Their spread doesn't show this error, and how it's shared among the steps is unknown.", "A random 162 steps were searched again on PET-MAD alone, about three times as hard and from another seed. In rev-vdW-DF2 its top was over 0.1 eV lower (about 14% of a typical barrier) in 24, and that much higher in 11. Only 10 of the lower ones were converged saddles that lead to the products, and those were at most 0.5 eV lower.", "As a test of the program alone, VASP made r²SCAN+rVV10 single points on the same structures for 1099 steps of smaller fragments without spin. Its barriers differed from our DFT code's by a mean 0.004 eV (0.6% of their mean size), and by at most 0.03."], "outcome": "The top is a saddle that was converged on DFT's forces, with a negative curvature along its mode. DFT relaxations from its two sides gave the structures before and after it. Those could stop at 0.05 eV/Å, so either may be a shelf and no true minimum.", "top_above_the_reactants_eV": {"rev-vdW-DF2": 0.47, "r²SCAN+rVV10": 0.53, "optB88-vdW": 0.44, "RPBE": 0.77, "range": "0.33 eV, 60% of their mean size (0.09 eV without RPBE)"}, "top_above_the_free_molecule_eV": {"rev-vdW-DF2": -1.66, "r²SCAN+rVV10": -1.45, "optB88-vdW": -1.82, "RPBE": -0.27, "range": "1.55 eV, 119% of their mean size (0.37 eV without RPBE)", "signs": "agree"}, "reaction_energy_eV": {"rev-vdW-DF2": -0.05, "r²SCAN+rVV10": -0.07, "optB88-vdW": -0.07, "RPBE": 0.05, "range": "0.12 eV, of values near zero (0.02 eV without RPBE)", "signs": "differ, but only by RPBE's"}, "rates": {"about": "By transition-state theory, at kT/h over the highest in free energy of the top and the two sides, with no tunnelling, diffusion or count of equivalent paths. Where two fragments meet, a constant is per site, and is to be multiplied by both coverages. The adsorbate's atoms vibrate harmonically on a rigid slab, with imaginary modes and those under 50 cm⁻¹ raised to that, which understates the entropy of what is loosely bound.", "°C": [200, 300, 400], "forward": {"rev-vdW-DF2_zero_point_change_to_the_top_eV": -0.06, "rev-vdW-DF2_prefactor_over_the_top_at_300_°C_per_s": "7.6e+10", "log10_rate_constant_per_s": {"rev-vdW-DF2": [6.5, 7.2, 7.7], "r²SCAN+rVV10": [5.9, 6.7, 7.3], "optB88-vdW": [6.8, 7.5, 8.0], "RPBE": [3.3, 4.6, 5.5], "range": [3.5, 2.9, 2.5], "range_without_RPBE": [0.9, 0.8, 0.7]}}, "backward": {"rev-vdW-DF2_zero_point_change_to_the_top_eV": -0.03, "rev-vdW-DF2_prefactor_over_the_top_at_300_°C_per_s": "1.5e+11", "log10_rate_constant_per_s": {"rev-vdW-DF2": [5.9, 6.8, 7.5], "r²SCAN+rVV10": [5.2, 6.2, 6.9], "optB88-vdW": [6.1, 7.0, 7.6], "RPBE": [3.8, 5.1, 6.0], "range": [2.3, 1.9, 1.6], "range_without_RPBE": [0.9, 0.8, 0.7]}}, "from_the_gas": {"about": "Of an ideal gas that is trapped at every collision, and then either leaves or takes this step, on 15 sites a nm².", "collisions_per_site_and_s_at_10_Pa": [4300.0, 3900.0, 3600.0], "log10_chance_per_collision": {"rev-vdW-DF2": [0.0, 0.0, 0.0], "r²SCAN+rVV10": [0.0, 0.0, 0.0], "optB88-vdW": [0.0, 0.0, 0.0], "RPBE": [-3.3, -3.7, -4.0], "range": [3.3, 3.7, 4.0], "range_without_RPBE": [0.0, 0.0, 0.0]}}}, "in_rev-vdW-DF2": {"apart": {"AlCpI2*": "Al to 1 Al; I to 1 Al (×2)", "AlI2*": "Al to 2 Al; I to 1 Al (×2)", "(Cp)*": "C to 1 Al"}, "along_the_path": {"before": {"eV_against_the_top_on_the_structures_mesh": -0.43, "parting_Al1–C4_Å": 1.99, "bonded": "Al to 1 Al; C to 1 Al (×2); I to 1 Al (×2)"}, "top": {"eV_against_the_top_on_the_structures_mesh": 0.0, "parting_Al1–C4_Å": 2.85, "bonded": "Al to 1 Al; C to 1 Al (×3); I to 1 Al (×2)"}, "after": {"eV_against_the_top_on_the_structures_mesh": -0.33, "parting_Al1–C4_Å": 3.98, "bonded": "Al to 2 Al; C to 1 Al (×3); I to 1 Al (×2)"}}, "at_the_top": {"bonds_to_the_slab_Å": {"Al1–Al(s)": [2.45], "C2–Al(s)": [2.09], "C8–Al(s)": [2.09], "C10–Al(s)": [2.04], "I12–Al(s)": [3.08], "I13–Al(s)": [3.08]}, "own_bonds_Å": {"C2–C4": 1.48, "C4–C6": 1.37, "C6–C8": 1.48, "C2–C10": 1.55, "C8–C10": 1.55, "Al1–I12": 2.64, "Al1–I13": 2.64}, "bader_charge_e": -2.45, "bader_charges_e": {"Al1": 0.8, "C2": -0.54, "C4": -0.11, "C6": -0.11, "C8": -0.54, "C10": -0.6, "I12": -0.71, "I13": -0.71}, "work_function_eV": {"clean": 4.06, "with_it": 4.11}, "largest_move_of_a_slab_atom_Å": 0.51, "wavenumbers_cm-1": "37i 24 34 40 44 45 85 124 157 184 250 281 302 325 340 555 572 693 745 769 837 866 906 909 963 987 993 1042 1072 1139 1203 1228 1307 1470 2808 2962 2964 3064 3085", "structure_Å": "Al1 0.00 0.00 2.29; C2 3.42 -1.74 2.24; H3 4.42 -1.40 2.56; C4 2.34 -1.37 3.17; H5 2.35 -0.48 3.80; C6 1.37 -2.34 3.17; H7 0.47 -2.35 3.80; C8 1.74 -3.43 2.24; H9 1.40 -4.43 2.56; C10 3.27 -3.27 2.08; H11 3.76 -3.76 2.95; I12 0.79 2.36 3.16; I13 -2.36 -0.79 3.16; Al(s) 0.30 -0.30 -0.12; Al(s) 3.37 -0.98 0.29; Al(s) 0.98 -3.37 0.29; Al(s) 4.08 -4.09 0.40; Al(s) 1.27 2.88 0.16; Al(s) -2.88 -1.27 0.16"}}, "notes": ["No barrier was sought between the gas and its adsorbed state."], "run_times": ["a search for a fragment's poses with the learned potential PET-MAD (101 atoms): 399 s on 16 vCPUs (AMD EPYC).", "a search for a step's saddles with the learned potential PET-MAD (101 atoms): 773 s on 16 vCPUs (AMD EPYC).", "rev-vdW-DF2 search for a saddle and its ends in our DFT code, with the learned potential PET-MAD choosing the steps (101 atoms): 1,117 s on 16 vCPUs (AMD EPYC).", "rev-vdW-DF2 relaxation of a slab in our DFT code (88 atoms): 45 s on 16 vCPUs (AMD EPYC).", "rev-vdW-DF2 single point on a slab in our DFT code, with a search for lower electronic states, 3 runs (88 to 101 atoms): 29 to 243 s each on 16 vCPUs (AMD EPYC).", "r²SCAN+rVV10 single point on a slab in our DFT code, with a search for lower electronic states, 2 runs (88 to 101 atoms): 112 to 119 s each on 16 vCPUs (AMD EPYC).", "optB88-vdW single point on a slab in our DFT code, with a search for lower electronic states, 2 runs (88 to 101 atoms): 32 to 46 s each on 16 vCPUs (AMD EPYC).", "RPBE single point on a slab in our DFT code, with a search for lower electronic states, 2 runs (88 to 101 atoms): 34 to 39 s each on 16 vCPUs (AMD EPYC).", "searches for saddles and their ends with a learned potential, and not DFT (101 atoms): 17 s on one shared H100.", "rev-vdW-DF2 force constants of an adsorbate by finite differences in our DFT code, 3 runs (101 atoms): 493 to 867 s each on 16 vCPUs (AMD EPYC)."]}